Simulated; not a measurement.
{"formula": "Nb12PdAl3", "space_group": "Pmmm", "property": "optical response and colour of a metal", "method": {"name": "r²SCAN", "program": "dft", "known_error": "In our tests on 21 metals, its reflectance near 633 nm missed the measured one by 4 percentage points in the median, but by 19 to 28 in copper, TiN and AuAl₂, and in an earlier test by 38 in VN."}, "notes": ["The spectrum is that of independent particles, without local fields or spin–orbit coupling. The free electrons' damping isn't calculated, but taken as 0.1 eV. The transitions between bands are smeared by 0.1 eV, and their lifetimes, which would smooth peaks and dips, are left out.", "A reflectance is a flat surface's at normal incidence, and the colour is that of its mirror reflection in daylight. They and ε are means over polarisations. The film is free-standing and has that mean ε, and the sunlight is AM1.5G. The sphere is far smaller than the wavelength, and a value for a range is a mean over photon energy.", "The lowest plasmon is taken as the first energy at which ε₁ rises through zero with an ε₂ under 2, or under 5 if that zero is sharp. The strongest peak of energy loss can lie far higher. Over 8 eV ε₁ often grazes zero, so the plasmon can be many eV wide, and another zero could have counted. Its energy hasn't been tested against measurement."], "structure": {"cell": {"a": 5.163, "b": 5.192, "c": 10.375}, "sites": [["Nb", "2m", 0, 0.2523, 0], ["Nb", "2n", 0, 0.2449, 0.5], ["Nb", "2s", 0.5, 0, 0.1203], ["Nb", "2s", 0.5, 0, 0.3713], ["Nb", "4x", 0.2484, 0.5, 0.2495], ["Pd", "1f", 0.5, 0.5, 0], ["Al", "1h", 0.5, 0.5, 0.5], ["Al", "2q", 0, 0, 0.2516]], "relaxed_in": "r²SCAN", "starting_structure": "a calculated one from the Alexandria database"}, "values": {"unscreened_plasma_energy_of_free_electrons_eV": 2.88, "least_unscreened_plasma_energy_over_polarisations_eV": 2.47, "polarisation_of_plasmon_and_onset": "along a", "lowest_plasmon_eV": 19.17, "interband_onset_eV": null, "reflectance_percent": {"450 nm": 58, "550 nm": 62, "633 nm": 65, "650 nm": 65}, "permittivity_at_633_nm": {"ε1": -8.2, "ε2": 30}, "interband_ε2": {"0.5 eV": 145, "0.75 eV": 75, "1 eV": 51, "1.25 eV": 42, "1.5 eV": 37, "2 eV": 29, "3 eV": 19, "5 eV": 11}, "plasmonic_quality_−ε1/ε2_at_633_nm": 0.27, "colour_CIELAB": {"L*": 83, "a*": 1, "b*": 4, "C*": 4}, "sunlight_absorbed_by_an_opaque_piece_percent": 34, "daylight_through_a_10_nm_film_percent": 17, "width_of_hyperbolic_range_eV": 0.0, "absorption_of_a_small_sphere_in_water_um2_per_um3": {"400 to 700 nm": 12, "700 to 1350 nm": 3.6}, "mean_interband_ε2_from_800_to_2500_nm": 62}, "ground_state": {"method": "r²SCAN", "program": "dft", "energy_above_hull_meV_per_atom": 30, "magnetic_order": "none"}, "notes_on_the_results": {"notes": ["The free electrons' plasma energy is 2.88 eV (3.1 along a, 3.0 along b and 2.5 along c). The plasmon is given for light polarised along a, where the crystal conducts best. With the transitions between bands, the lowest plasmon lies at 19.17 eV, where that polarisation's ε₁ rises through zero and ε₂, with the free electrons' part, is 0.61.", "For light polarised along a, the ε₂ of the transitions between bands is already over 1 at 0.3 eV, the lowest energy that is looked at, so no onset is given. A clear window, in which it stays under 1 just above the plasmon, is looked for only where the plasmon lies under 5 eV.", "At 633 nm, depending on the polarisation, it reflects 66% along a, 65% along b and 64% along c, a contrast of 2 points.", "The absorption of a small sphere of it in water has no strong, clear peak between 0.5 and 5 eV, but rises to 47 μm² per μm³ by 5 eV. The sphere's plasmon needs ε₁ near −3.5 and a small ε₂."]}, "run_times": {"this_property": ["r²SCAN single point with independent-particle optics (16 atoms, 216 k-points, 241 bands, k·p interpolation between the k-points): 5.4 min on 4 vCPUs (Intel Xeon)."]}}